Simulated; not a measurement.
{"material": "amorphous Si₁₄As₁₁Te₇₅", "family": "selector and phase-change alloys", "design": {"base": "Te", "second": "As", "second_percent": 11, "third": "Si", "third_percent": 14, "fourth": null, "fourth_percent": 0}, "nominal_atomic_percent": {"As": 11.0, "Si": 14.0, "Te": 75.0}, "method": "One cell of this glass, which learned potentials quenched from the melt and DFT then relaxed. One cell's values scatter about the glass's. The melts were cooled under a load, which was chosen to bring six trial glasses near their measured densities. So fast a quench leaves more disorder than a real glass has, and the composition may really crystallise or unmix. VASP then calculated the cells in r²SCAN+rVV10 at one k-point, without spin. A cell counts as relaxed if no force is over 0.15 eV/Å. A learned potential proposes how the ions follow a strain or a field, and directions in which it slides are pinned. That can leave one cell's modulus a fifth too high. The moduli are Voigt's averages, an upper bound. Neighbours are counted within 0.4 Å of the sum of their covalent radii but not across four-membered rings, and their means are over the atoms. The mean bond length averages each kind of bond's median. The formation energy is from the elements' crystals and molecules, whose runs had their own cutoff and k-meshes, with no correction. The electrons' responses are plain r²SCAN's. The spectrum is of independent electrons on a finer mesh, with the empty bands raised by HSE06's shift. Tauc's line is fitted where α is 100,000 to 400,000 per cm. The index is at 1550 nm, from that spectrum alone. The index leaves out the defects' absorption, below the Tauc gap or under 0.25 eV in r²SCAN. A nearly gapless cell's index can be a fifth from the others'.", "check_against_measurements": {"summary": "Against measurements on chalcogenide films and glasses, this method's mean error, and its root-mean-square error in a change, were: density 3% low and 4% (32 cases, and 1 with no value); Young's modulus 14% low and 20% (32 cases); index 7% high and 11% (18 cases); dielectric constant κ 4% high and 24% (8 cases, and 2 with no value); Tauc gap 22% low and 29% (27 cases). Over amorphous materials of all sorts, they were 1% high and 2% for 50 bond lengths, and 1% high and 13% for 53 coordination numbers. Between like materials the Tauc gap did no better than predicting no change. There were too few cases to judge dielectric constant κ. No formation energy or thermal conductivity was compared.", "properties": {"density": {"bar": "met", "least_change_taken_as_resolved": "10%"}, "Young's modulus": {"bar": "missed, with an error in a change of 20%, against a bar of 13% and 44% for predicting no change", "least_change_taken_as_resolved": "22%"}, "refractive index": {"bar": "missed, with an error in a change of 11%, against a bar of 3.5% and 22% for predicting no change", "least_change_taken_as_resolved": "13%"}, "mean bond length": {"bar": "missed, with an error in a change of 2.7% among films, against a bar of 2% and 22% for predicting no change", "least_change_taken_as_resolved": "4%"}, "mean coordination number": {"bar": "missed, with an error in a change of 13% (15% among films), against a bar of 10% and 69% for predicting no change", "least_change_taken_as_resolved": "17%"}}, "failed": {"Tauc gap, between like materials": "an error in a change of 29%, against a bar of 9% and 24% for predicting no change"}}, "atoms_in_the_cell": {"As": 10, "Si": 14, "Te": 74}, "density_g_per_cm3": 5.109, "youngs_modulus_gpa": 18.069, "mean_coordination": 2.469, "mean_bond_length_angstrom": 2.656, "formation_energy_ev_per_atom": 0.075, "static_dielectric_constant": 25.215, "refractive_index": 3.909, "tauc_gap_ev": 0.84, "bulk_modulus_gpa": 13.382, "shear_modulus_gpa": 7.086, "electronic_dielectric_constant": 16.173, "hse06_gap_between_levels_at_gamma_ev": 0.628, "failures": [], "structure_from_the_learned_potential": {"cubic_cell_side_angstrom": 14.958, "positions_angstrom": {"As": [[14.184, 5.077, 10.089], [14.852, 14.379, 3.477], [2.274, 7.007, 10.568], [5.876, 11.762, 2.854], [11.334, 12.512, 11.618], [7.107, 3.088, 14.069], [11.74, 12.957, 9.192], [14.132, 12.901, 14.154], [13.214, 7.126, 11.12], [1.498, 10.449, 3.772]], "Si": [[7.291, 1.253, 8.24], [8.487, 11.003, 10.861], [5.861, 8.554, 10.22], [11.24, 4.151, 11.144], [4.838, 4.693, 3.475], [6.565, 6.032, 11.685], [10.158, 1.017, 5.678], [13.551, 0.423, 6.853], [7.021, 3.383, 1.508], [14.11, 4.69, 14.027], [11.405, 10.372, 0.858], [5.254, 12.888, 0.786], [7.978, 10.857, 14.668], [12.078, 8.092, 4.046]], "Te": [[9.463, 14.927, 7.889], [8.859, 13.358, 11.705], [6.894, 14.791, 0.756], [6.379, 0.172, 10.341], [3.054, 12.921, 11.931], [13.047, 10.475, 13.877], [2.572, 5.815, 3.102], [14.006, 6.589, 3.344], [8.904, 9.412, 12.828], [7.261, 9.727, 1.85], [5.846, 11.717, 13.613], [12.465, 10.507, 3.213], [10.25, 10.358, 9.199], [9.838, 12.378, 0.57], [2.087, 10.295, 11.596], [14.228, 9.858, 6.428], [6.169, 10.989, 9.789], [9.279, 2.574, 11.13], [9.244, 2.522, 2.322], [12.457, 4.717, 0.991], [7.956, 7.206, 9.914], [8.103, 3.606, 8.266], [2.421, 13.608, 3.271], [5.367, 4.242, 10.357], [7.198, 12.853, 6.511], [0.3, 10.085, 1.477], [1.396, 3.133, 5.067], [3.82, 9.621, 2.888], [0.445, 1.682, 2.157], [1.124, 0.675, 6.434], [13.545, 11.078, 9.387], [2.548, 6.336, 0.394], [2.842, 4.563, 11.457], [10.943, 6.351, 12.254], [1.372, 3.7, 14.707], [14.782, 7.002, 13.235], [6.654, 5.815, 2.173], [7.972, 5.52, 13.705], [1.025, 1.003, 13.101], [12.365, 14.51, 12.957], [10.681, 8.015, 0.546], [12.68, 13.225, 5.877], [0.484, 6.835, 8.55], [0.759, 12.542, 8.318], [13.242, 3.038, 12.293], [7.039, 8.322, 6.067], [3.676, 1.195, 12.411], [4.909, 2.371, 2.464], [2.685, 9.496, 0.1], [12.791, 1.894, 1.236], [10.324, 13.899, 4.191], [11.837, 8.19, 6.55], [9.269, 6.582, 6.161], [8.409, 10.636, 5.356], [5.341, 0.895, 6.672], [3.89, 0.982, 9.344], [12.353, 2.264, 5.632], [4.068, 7.586, 8.684], [4.175, 9.9, 5.823], [0.832, 8.068, 5.005], [9.449, 1.854, 13.877], [2.698, 4.829, 6.863], [5.38, 4.862, 5.92], [0.687, 14.112, 10.852], [5.024, 7.877, 12.493], [2.809, 13.406, 0.471], [8.516, 2.835, 5.081], [2.521, 10.259, 8.849], [11.971, 4.491, 8.773], [13.107, 13.594, 1.55], [13.148, 0.451, 9.369], [7.315, 14.124, 3.473], [4.404, 12.627, 6.14], [9.909, 7.132, 3.292]]}}, "structure_relaxed_by_dft": {"cubic_cell_side_angstrom": 15.096, "positions_angstrom": {"As": [[14.161, 5.354, 10.236], [0.061, 14.734, 3.464], [2.212, 7.115, 10.898], [6.131, 11.59, 2.966], [11.364, 12.764, 11.601], [7.029, 2.855, 14.111], [11.696, 13.245, 9.151], [14.208, 13.112, 14.169], [13.115, 7.279, 11.399], [1.491, 10.352, 4.012]], "Si": [[7.21, 1.414, 8.223], [8.533, 11.115, 10.965], [5.837, 8.61, 10.431], [11.486, 3.981, 11.335], [4.682, 4.802, 3.306], [6.538, 5.934, 11.751], [10.262, 1.125, 5.544], [13.626, 0.594, 6.774], [6.938, 3.361, 1.384], [14.406, 4.69, 13.992], [11.51, 10.511, 0.891], [5.371, 12.836, 0.976], [8.069, 10.957, 14.76], [12.154, 8.221, 4.115]], "Te": [[9.632, 0.669, 7.97], [8.838, 13.511, 11.726], [6.846, 14.881, 1.072], [6.238, 15.089, 10.115], [2.895, 13.143, 12.197], [13.201, 10.668, 14.08], [2.395, 5.805, 2.742], [14.096, 6.701, 3.492], [9.03, 9.534, 12.912], [7.282, 9.607, 1.653], [5.917, 11.915, 13.796], [12.58, 10.628, 3.253], [10.221, 10.546, 9.183], [9.875, 12.476, 0.649], [1.669, 10.536, 11.764], [14.346, 9.837, 6.681], [6.129, 11.054, 10.075], [9.776, 2.116, 11.388], [9.277, 2.7, 2.167], [12.884, 4.652, 0.886], [7.907, 7.224, 10.031], [7.465, 3.883, 8.63], [2.504, 13.688, 3.521], [5.282, 4.026, 10.54], [7.646, 12.565, 6.933], [0.355, 10.061, 1.64], [1.365, 3.392, 5.215], [3.948, 9.642, 3.325], [0.51, 1.991, 2.259], [1.068, 0.803, 6.344], [13.49, 11.337, 9.34], [2.895, 6.773, 0.208], [2.556, 4.548, 11.503], [11.024, 6.132, 12.538], [1.65, 3.685, 14.459], [14.957, 7.093, 13.299], [6.534, 5.807, 1.937], [8.045, 5.198, 13.632], [1.543, 0.959, 13.635], [12.403, 14.704, 13.017], [10.871, 8.134, 0.512], [12.978, 13.487, 5.783], [0.418, 7.165, 8.89], [0.668, 12.874, 8.543], [13.622, 2.969, 12.301], [7.249, 8.356, 6.038], [4.126, 0.913, 12.679], [4.892, 2.38, 2.521], [2.813, 9.62, 0.343], [13.097, 1.812, 1.07], [10.446, 14.046, 4.213], [11.831, 8.225, 6.632], [9.435, 6.544, 6.096], [8.556, 10.667, 5.206], [5.42, 0.963, 6.453], [3.899, 0.936, 8.868], [12.45, 2.412, 5.479], [3.962, 7.795, 8.926], [4.37, 9.999, 6.135], [0.811, 7.999, 5.187], [9.407, 1.566, 14.083], [2.876, 4.873, 6.993], [5.35, 5.088, 5.728], [0.776, 14.555, 10.813], [5.13, 7.818, 12.725], [2.876, 13.213, 0.781], [8.508, 2.788, 4.846], [2.362, 10.514, 9.114], [12.025, 4.55, 8.919], [13.467, 13.748, 1.53], [13.207, 0.545, 9.282], [7.486, 14.132, 3.694], [4.898, 12.75, 6.272], [10.079, 7.146, 3.209]]}}, "run_times": ["melt and quench on a learned NEP in LAMMPS, and an anneal on PET-MAD-S 1.6, 6 runs (97 to 102 atoms): 869 to 1,373 s each on 4 vCPUs (AMD EPYC).", "r²SCAN+rVV10 relaxation in VASP, 6 runs (97 to 102 atoms): 1,097 to 2,362 s each on 16 vCPUs (AMD EPYC, Intel Xeon).", "r²SCAN response to a field in VASP, 4 runs (97 to 102 atoms): 4,176 to 7,148 s each on 16 vCPUs (AMD EPYC).", "r²SCAN+rVV10 force constants in VASP, 4 runs (97 to 102 atoms): 641 to 827 s each on 16 vCPUs (AMD EPYC, Intel Xeon).", "r²SCAN+rVV10 elastic constants in VASP, 5 runs (97 to 102 atoms): 1,042 to 1,364 s each on 16 vCPUs (AMD EPYC, Intel Xeon).", "HSE06 levels in VASP, 4 runs (97 to 102 atoms): 172 to 233 s each on 16 vCPUs (AMD EPYC, Intel Xeon).", "r²SCAN optical spectrum in VASP, 4 runs (97 to 102 atoms): 410 to 594 s each on 16 vCPUs (Intel Xeon).", "r²SCAN+rVV10 elastic constants in VASP, with no result: 1,276 s on 16 vCPUs (Intel Xeon)."]}